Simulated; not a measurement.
{"property": "hyperfine couplings of a paramagnetic defect, as ESR and ENDOR would see them", "host": "monoclinic HfO₂", "formula": "HfO2", "defect": "Br on a site of O", "symbol": "Br_O", "charge": 2, "spin_S": "1/2", "lies_on": "site 2 of O's 2 kinds (3 Hf at a mean 2.08 Å in the crystal)", "method": "Every coupling is calculated by DFT, and not measured, in the plane-wave PAW program VASP 6.6.1 (a patched build), with the tensors as in Szász, Hornos, Marsman and Gali (Phys. Rev. B 88, 075202). Each is under its method's name: the screened hybrid HSE06; DD-PBE0, an unscreened hybrid with a share of 1/ε∞ = 0.22 of exact exchange (with ε∞ from r²SCAN in our DFT code); the meta-GGA r²SCAN; or the GGA PBEsol. With less exact exchange a trapped carrier tends to spread further. The cell has 144 sites, on r²SCAN's lattice from our DFT code, with the Γ point alone, a cutoff of 400 eV and the PAW files Br_GW, Hf_sv and O. The starting structure and the spin came from an earlier search over sites, shapes and spins, in r²SCAN and HSE06 in our DFT code. HSE06 relaxed it at that spin, aiming at forces under 0.05 eV/Å. Each method was then made self-consistent at that one structure and spin, from HSE06's orbitals. The contact term includes VASP's perturbative term for the core's polarisation at O, which VASP finds with a GGA's potential in every method. It leaves out the frozen core's polarisation at Br and Hf. No quadrupole coupling is given for Hf, as the field gradient there depends too much on the PAW file or on spin–orbit coupling. The calculation is scalar-relativistic, with no spin–orbit coupling, and so has no g shift and no orbital term. It has no vibrations either. Nuclear spins, moments and abundances are from EasySpin's table, after Stone (IAEA INDC(NDS)-0658 and 0650).", "lab_check": "For nuclei other than transition-metal guests' own, the method passed its check against 73 measured couplings of 45 centres: HSE06's median error in a coupling's size was 7%, with 65 within 30%. DD-PBE0's was 7%, r²SCAN's 10% and PBEsol's 19%. HSE06's median error in 16 measured quadrupole couplings' sizes was 8%, and 58 of 71 centres had the point group of their source's model. Signs weren't checked, and many of the measured values were read from abstracts or from others' tables. Another 8 measured centres have no finished calculation.", "known_error": "In tests in HSE06 on a few centres, the largest coupling of the atom with the most spin changed by up to 7% in a cell twice as large (5 centres, in SiC, AlN, Si₃N₄ and HfO₂), by up to 3% with a higher cutoff and finer grids (9 centres), and by under 1% when relaxed further (10). In the first two of those tests, weaker couplings changed by up to 11% and 6%. All of those were at the Γ point. For five more centres in smaller cells of InGaZnO₄, In₂O₃ and ZnO, three of them at a mean-value point, the higher cutoff and finer grids changed none by over 4%. In narrower gaps the spin reaches further, and the errors are larger: for Se⁺ in Si, in PBEsol, 512 sites on a mesh changed the nearest Si's coupling by about 20%, and a weaker one by over a factor of two. Each PAW file was tested on a few small radicals or free ions, against all-electron X2C in PySCF in the same functional, with the coupling's operator by our own code. Each isotope below has VASP's error in a for the worst test with s-like spin, and for the worst with pure p or d spin, whose a comes from polarisation alone, where there was such a test. Those errors are percentages of the all-electron HSE06 value, and a positive one lies on the side away from zero. With p or d spin, much of r²SCAN's and PBEsol's difference from HSE06 in a is this error in the core's treatment, so b and the atoms' spins compare the functionals more fairly. The field gradients weren't tested in that way. Quadrupole couplings of B, Zn, Ga, Ge and In may be somewhat off. Searching 47 defects again, with three times the random moves, found a state that was over 0.1 eV lower at 5 of their 154 stable charges (3%), all in oxides.", "definitions": "Couplings are for H = S·A·I, with the state's whole spin S, and include the sign of the isotope's magnetic moment. The isotropic part a is the contact term. The axial part b is half of the dipolar principal value of largest size, so an axial tensor has a + 2b along its axis and a − b across it. At g = 2, 28.0 MHz splits a line by 1 mT. Vzz is the electric field gradient's principal value of largest size, and η is |Vxx − Vyy|/|Vzz|. In the methods other than HSE06, b and Vzz are from the principal values whose axes lie nearest to HSE06's. An atom's spin is the net spin, in electrons, of all the space that is nearer to it than to any other atom, so a vacancy's is shared among its neighbours. The parts by angular momentum are those within its PAW sphere, which misses much of a diffuse orbital and can take in some of a neighbour's. Places are in Å from the defect's middle. They and the axes are in the Cartesian frame of the primitive cell below. A small v is a vacancy.", "notes": ["In the search this charge was never the lowest, at any Fermi level in the gap, so it would be seen only out of equilibrium, as after light or irradiation.", "A list of an atom's neighbours stops at twelve, so more can lie within its range of lengths."], "structure_in_HSE06": {"in_words": "One Br lies between the sites, with 8 O at 2.34 to 2.96 Å and 4 Hf at 2.52 to 3.00 Å. A 3-fold site of O is empty, 1.05 Å from the Br.", "atoms_as_element_x_y_z_spin": ["Br -0.11 0.21 0.47 0.29", "Hf -0.66 0.51 -2.46 0.01", "O -0.41 -1.24 2.28 0.57", "O -2.05 -0.74 -1.38 0.00", "Hf -1.26 -2.03 0.30 0.00", "Hf 2.20 1.01 -0.20 0.00", "O 1.12 1.46 -1.99 0.02", "O 0.85 2.57 0.43 0.02", "O 0.53 -1.05 -3.00 0.00", "O 0.63 -2.75 0.49 0.00", "O -2.68 -0.66 1.25 0.00", "Hf -1.56 0.49 2.92 -0.01", "O -2.18 1.93 1.46 0.00", "O 2.56 -0.57 1.21 0.00", "O -1.68 1.98 -1.17 0.03", "O 0.22 1.51 3.10 0.00"]}, "spin_on_all_atoms_by_element": {"HSE06": {"Br": 0.29, "Hf": -0.01, "O": 0.72}, "DD-PBE0": {"Br": 0.29, "Hf": -0.01, "O": 0.71}, "r²SCAN": {"Br": 0.29, "Hf": 0.0, "O": 0.72}, "PBEsol": {"Br": 0.29, "Hf": 0.01, "O": 0.7}}, "isotopes": {"⁷⁹Br": {"I": "3/2", "γ/2π_MHz/T": 10.704, "Q_barn": 0.313, "natural_abundance_percent": 50.69, "tests_on_radicals": {"with s-like spin": {"all_electron_a_in_HSE06_MHz": 184, "VASP's_error_percent": {"HSE06": -17, "r²SCAN": -31, "PBEsol": -6}}, "with pure p spin": {"all_electron_a_in_HSE06_MHz": -279, "VASP's_error_percent": {"HSE06": 16, "r²SCAN": 51, "PBEsol": 0}}, "VASP's_error_in_b_in_HSE06_percent": 2}}, "¹⁷O": {"I": "5/2", "γ/2π_MHz/T": -5.774, "Q_barn": -0.0256, "natural_abundance_percent": 0.038, "tests_on_radicals": {"with s-like spin": {"all_electron_a_in_HSE06_MHz": -275, "VASP's_error_percent": {"HSE06": 3, "r²SCAN": 15, "PBEsol": 6}}, "with pure p spin": {"all_electron_a_in_HSE06_MHz": -58.8, "VASP's_error_percent": {"HSE06": 5, "r²SCAN": 69, "PBEsol": 19}}, "VASP's_error_in_b_in_HSE06_percent": 2}}, "¹⁷⁷Hf": {"I": "7/2", "γ/2π_MHz/T": 1.728, "Q_barn": 3.37, "natural_abundance_percent": 18.6, "tests_on_radicals": {"with pure d spin": "none", "with s-like spin": {"all_electron_a_in_HSE06_MHz": 511, "VASP's_error_percent": {"HSE06": 10, "r²SCAN": 10, "PBEsol": 12}}, "VASP's_error_in_b_in_HSE06_percent": -7}}}, "about_the_shells": "No symmetry was imposed on the runs. The approximate point group has those of the crystal's operations that keep the nearby atoms within 0.07 Å (0.2 Å in a flexible network, if its bonds match), and the main spins and their couplings within 15%, in HSE06 or on a mesh if one was run. Spins and tensors are averaged over it, since the supercell and its k-point often have less symmetry than the defect. Where they split like nuclei by more than that, the group found is too low. A shell is the nuclei of one element that lie about as far from the defect's middle and whose principal values match within about 5% of the largest, by symmetry or by chance. Its values are their mean, and its place, neighbours and axis are those of one of them. Only the defect's own atoms, those with the most spin and the most strongly coupled are given, and none that lies nearly as close to the defect's image in the next cell. The values are for one frozen structure, whose spin can be gathered on fewer atoms than ESR finds. A real centre that hops or tunnels between like distortions shows their average, and one on another of the host's sites may differ.", "approximate_point_group": "C1", "shells": [{"nucleus": "⁷⁹Br", "count": 1, "role": "the defect's own", "place_Å": "-0.11 0.21 0.47", "from_the_nearest_atom_with_the_most_spin_Å": 2.34, "neighbours": "2 O at 2.34 to 2.55 Å and 4 Hf at 2.52 to 3.00 Å", "spin_on_each_atom": {"HSE06": 0.29, "DD-PBE0": 0.293, "r²SCAN": 0.287, "PBEsol": 0.294}, "spin_in_its_sphere_in_HSE06": {"s": 0.009, "p": 0.232, "d": 0.005}, "isotropic_a_MHz": {"HSE06": 194, "DD-PBE0": 166, "r²SCAN": 237, "PBEsol": 102}, "axial_b_MHz": {"HSE06": 300, "DD-PBE0": 303, "r²SCAN": 299, "PBEsol": 301}, "principal_values_in_HSE06_MHz": [794, -107, -106], "axis_of_b_in_HSE06": "0.07 -0.67 0.74", "quadrupole_coupling_eQVzz/h_MHz": {"HSE06": 233, "DD-PBE0": 235, "r²SCAN": 225, "PBEsol": 231}, "η_in_HSE06": 0.16}, {"nucleus": "¹⁷O", "count": 1, "role": "the one with the most spin in HSE06", "place_Å": "-0.41 -1.24 2.28", "neighbours": "3 Hf at 2.12 to 2.30 Å and 1 Br at 2.34 Å", "spin_on_each_atom": {"HSE06": 0.57, "DD-PBE0": 0.557, "r²SCAN": 0.513, "PBEsol": 0.437}, "spin_in_its_sphere_in_HSE06": {"s": 0.01, "p": 0.49}, "isotropic_a_MHz": {"HSE06": -52.6, "DD-PBE0": -49.4, "r²SCAN": -78.1, "PBEsol": -29.1}, "core's_part_of_a_in_HSE06_MHz": 80.0, "axial_b_MHz": {"HSE06": -92.7, "DD-PBE0": -90.7, "r²SCAN": -83.9, "PBEsol": -69.1}, "principal_values_in_HSE06_MHz": [-238, 40.6, 39.6], "axis_of_b_in_HSE06": "-0.26 -0.61 0.75", "quadrupole_coupling_eQVzz/h_MHz": {"HSE06": -9.11, "DD-PBE0": -8.87, "r²SCAN": -7.93, "PBEsol": -6.25}, "η_in_HSE06": 0.18}, {"nucleus": "¹⁷O", "count": 1, "place_Å": "0.24 -3.66 3.11", "from_the_nearest_atom_with_the_most_spin_Å": 2.64, "neighbours": "3 Hf at 2.04 to 2.15 Å", "spin_on_each_atom": {"HSE06": 0.034, "DD-PBE0": 0.035, "r²SCAN": 0.043, "PBEsol": 0.046}, "spin_in_its_sphere_in_HSE06": {"s": 0.001, "p": 0.031}, "isotropic_a_MHz": {"HSE06": -7.6, "DD-PBE0": -7.33, "r²SCAN": -9.73, "PBEsol": -5.75}, "core's_part_of_a_in_HSE06_MHz": 5.05, "axial_b_MHz": {"HSE06": -6.12, "DD-PBE0": -6.23, "r²SCAN": -7.34, "PBEsol": -7.31}, "principal_values_in_HSE06_MHz": [-19.8, -1.61, -1.36], "axis_of_b_in_HSE06": "-0.46 0.89 -0.03", "quadrupole_coupling_eQVzz/h_MHz": {"HSE06": -0.91, "DD-PBE0": -0.87, "r²SCAN": -0.76, "PBEsol": -0.73}, "η_in_HSE06": 0.32}, {"nucleus": "¹⁷⁷Hf", "count": 1, "place_Å": "1.48 -2.20 2.43", "from_the_nearest_atom_with_the_most_spin_Å": 2.12, "neighbours": "7 O at 2.04 to 2.30 Å", "spin_on_each_atom": {"HSE06": -0.008, "DD-PBE0": -0.008, "r²SCAN": -0.008, "PBEsol": -0.005}, "spin_in_its_sphere_in_HSE06": {"p": -0.001, "d": -0.008}, "isotropic_a_MHz": {"HSE06": -15.1, "DD-PBE0": -14.6, "r²SCAN": -14.8, "PBEsol": -11.7}, "axial_b_MHz": {"HSE06": -0.63, "DD-PBE0": -0.6, "r²SCAN": -0.55, "PBEsol": -0.4}, "principal_values_in_HSE06_MHz": [-16.3, -14.5, -14.4], "axis_of_b_in_HSE06": "0.75 -0.65 0.07"}, {"nucleus": "¹⁷O", "count": 1, "place_Å": "-1.68 1.98 -1.17", "from_the_nearest_atom_with_the_most_spin_Å": 4.89, "neighbours": "4 Hf at 2.17 to 2.28 Å", "spin_on_each_atom": {"HSE06": 0.026, "DD-PBE0": 0.027, "r²SCAN": 0.033, "PBEsol": 0.039}, "spin_in_its_sphere_in_HSE06": {"s": 0.001, "p": 0.021}, "isotropic_a_MHz": {"HSE06": -7.17, "DD-PBE0": -7.05, "r²SCAN": -9.11, "PBEsol": -6.04}, "core's_part_of_a_in_HSE06_MHz": 3.45, "axial_b_MHz": {"HSE06": -4.22, "DD-PBE0": -4.39, "r²SCAN": -5.29, "PBEsol": -6.0}, "principal_values_in_HSE06_MHz": [-15.6, -2.98, -2.94], "axis_of_b_in_HSE06": "-0.57 0.65 -0.51", "quadrupole_coupling_eQVzz/h_MHz": {"HSE06": -0.68, "DD-PBE0": -0.67, "r²SCAN": -0.64, "PBEsol": -0.63}, "η_in_HSE06": 0.39}, {"nucleus": "¹⁷O", "count": 1, "place_Å": "0.85 2.57 0.43", "from_the_nearest_atom_with_the_most_spin_Å": 4.42, "neighbours": "3 Hf at 2.09 to 2.16 Å", "spin_on_each_atom": {"HSE06": 0.024, "DD-PBE0": 0.026, "r²SCAN": 0.037, "PBEsol": 0.048}, "spin_in_its_sphere_in_HSE06": {"s": 0.001, "p": 0.02}, "isotropic_a_MHz": {"HSE06": -4.71, "DD-PBE0": -4.6, "r²SCAN": -6.73, "PBEsol": -3.98}, "core's_part_of_a_in_HSE06_MHz": 3.37, "axial_b_MHz": {"HSE06": -4.2, "DD-PBE0": -4.46, "r²SCAN": -6.14, "PBEsol": -7.42}, "principal_values_in_HSE06_MHz": [-13.1, -0.57, -0.45], "axis_of_b_in_HSE06": "0.52 0.82 0.22", "quadrupole_coupling_eQVzz/h_MHz": {"HSE06": -1.55, "DD-PBE0": -1.51, "r²SCAN": -1.33, "PBEsol": -1.17}, "η_in_HSE06": 0.51}, {"nucleus": "¹⁷O", "count": 1, "place_Å": "1.12 1.46 -1.99", "from_the_nearest_atom_with_the_most_spin_Å": 5.29, "neighbours": "3 Hf at 2.08 to 2.14 Å", "spin_on_each_atom": {"HSE06": 0.025, "DD-PBE0": 0.025, "r²SCAN": 0.028, "PBEsol": 0.032}, "spin_in_its_sphere_in_HSE06": {"s": 0.001, "p": 0.019}, "isotropic_a_MHz": {"HSE06": -5.33, "DD-PBE0": -5.18, "r²SCAN": -6.84, "PBEsol": -4.02}, "core's_part_of_a_in_HSE06_MHz": 3.14, "axial_b_MHz": {"HSE06": -3.85, "DD-PBE0": -3.94, "r²SCAN": -4.45, "PBEsol": -4.77}, "principal_values_in_HSE06_MHz": [-13.0, -1.5, -1.46], "axis_of_b_in_HSE06": "-0.39 -0.40 0.83", "quadrupole_coupling_eQVzz/h_MHz": {"HSE06": 2.28, "DD-PBE0": 2.23, "r²SCAN": 2.06, "PBEsol": 1.96}, "η_in_HSE06": 0.35}, {"nucleus": "¹⁷⁷Hf", "count": 1, "place_Å": "-1.56 0.49 2.92", "from_the_nearest_atom_with_the_most_spin_Å": 2.17, "neighbours": "7 O at 2.06 to 2.31 Å and 1 Br at 2.86 Å", "spin_on_each_atom": {"HSE06": -0.008, "DD-PBE0": -0.007, "r²SCAN": -0.007, "PBEsol": -0.005}, "spin_in_its_sphere_in_HSE06": {"p": -0.001, "d": -0.007}, "isotropic_a_MHz": {"HSE06": -11.9, "DD-PBE0": -11.4, "r²SCAN": -10.7, "PBEsol": -8.39}, "axial_b_MHz": {"HSE06": -0.47, "DD-PBE0": -0.45, "r²SCAN": -0.43, "PBEsol": -0.26}, "principal_values_in_HSE06_MHz": [-12.9, -11.8, -11.1], "axis_of_b_in_HSE06": "-0.56 0.74 0.37"}], "agreement_between_methods": {"about": "Each is against HSE06. The overlap is 1 − Σ|s − s′|/Σ(|s| + |s′|) over all atoms, and is 1 where their spins are the same. The counts and the mean are over the shells above that have a principal value of 5 MHz or more in HSE06, and the mean is of the changes' sizes, in the principal value whose axis lies nearest to that of HSE06's largest. DD-PBE0 has nearly HSE06's share of exact exchange in this host, so their agreement is little test.", "DD-PBE0": {"overlap_of_the_atoms'_spins": 0.99, "shells_with_the_same_sign_of_a": "8 of 8", "same_strongest_shell": true, "mean_change_in_the_largest_principal_value_percent": 2}, "r²SCAN": {"overlap_of_the_atoms'_spins": 0.94, "shells_with_the_same_sign_of_a": "8 of 8", "same_strongest_shell": true, "mean_change_in_the_largest_principal_value_percent": 17}, "PBEsol": {"overlap_of_the_atoms'_spins": 0.87, "shells_with_the_same_sign_of_a": "8 of 8", "same_strongest_shell": true, "mean_change_in_the_largest_principal_value_percent": 20}}, "host_crystal": {"space_group": "P2_1/c", "primitive_cell_Å": ["5.1136 0.0000 -0.0068", "0.0000 5.1816 0.0000", "-0.8647 0.0000 5.2237"], "supercell_matrix": [[-1, 2, -1], [1, 2, 1], [2, -1, -1]], "nearest_image_Å": 12.4}, "run_times": ["a rough start in PBEsol or PBEsol+U, an HSE06 relaxation, and the couplings in HSE06 and then in the three other methods, in VASP (144 atoms): 6,291 s on 16 vCPUs (AMD EPYC)."]}